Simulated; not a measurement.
{"formula": "LaYTe6", "space_group": "Amm2", "property": "plasma frequency and Fermi velocity", "method": {"name": "r²SCAN+rVV10", "program": "The DFT code and BoltzTraP2 26.3.1", "known_error": "In our tests on 28 metals, its plasma frequencies missed the measured ones by 13% in the median and were mostly too high, most of all in the magnets Fe and FeSn, at 1.7 and 2.6 times the measured."}, "notes": ["BoltzTraP2 interpolated the bands from 440 irreducible k-points. The sums over the Fermi surface are at 300 K, without spin–orbit coupling. The plasma frequency is Drude's, unscreened. All electrons are taken to have one mean free path λ, which isn't calculated. Correlations that make electrons heavier are left out."], "values": {"plasma_frequency_eV": 5.87, "rms_fermi_velocity_1e5_m_per_s": 14.5, "resistivity_times_mean_free_path_1e-16_ohm_m2": 21.2, "lowest_plasma_frequency_eV": 0.54, "highest_plasma_frequency_eV": 7.26, "resistivity_times_mean_free_path_along_best_axis_1e-16_ohm_m2": 13.9, "resistivity_times_mean_free_path_along_worst_axis_1e-16_ohm_m2": null}, "structure": {"cell": {"a": 4.396, "b": 4.331, "c": 26.181}, "sites": [["La", "2a", 0, 0, 0], ["Y", "2b", 0.5, 0, 0.3389], ["Te", "2a", 0, 0, 0.2431], ["Te", "2a", 0, 0, 0.6002], ["Te", "2a", 0, 0, 0.8724], ["Te", "2b", 0.5, 0, 0.0999], ["Te", "2b", 0.5, 0, 0.4617], ["Te", "2b", 0.5, 0, 0.7432]], "relaxed_in": "r²SCAN+rVV10", "starting_structure": "a calculated one from the Alexandria database"}, "ground_state": {"method": "r²SCAN+rVV10", "program": "dft", "energy_above_hull_meV_per_atom": 7, "magnetic_order": "none"}, "notes_on_the_results": {"notes": ["The plasma frequency is 7.26 eV along a, 7.08 along b and 0.54 along c, with a root mean square of 5.87. On their own k-mesh, these sums have 0.20 states per eV and atom at the Fermi level.", "The resistivity times λ is 13.9 × 10⁻¹⁶ Ω m² along a, 14.5 along b and 2000 along c, with a harmonic mean of 21.2. A product of over 999 isn't given as a value, since it is only rough, and the k-mesh's noise can make it far too low."]}, "run_times": {"this_property": ["r²SCAN+rVV10 single point with band energies, 5 runs (8 atoms, 243 k-points): from 15 s (bands at 85 k-points) to 25 s (bands at 320 k-points) on 16 vCPUs (AMD EPYC), summing to 1.8 min.", "BoltzTraP2, band interpolation and Boltzmann transport, 3 runs (8 atoms, 7 bands): from 8 s (85 irreducible k-points) to 9 s (440 irreducible k-points) on 4 vCPUs (AMD EPYC), summing to 26 s.", "Together these used 30 vCPU-minutes."]}}